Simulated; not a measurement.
{"step": "Ru(cymene)(chd)* + O* → Ru(cyclo[C(CH(CH2)(CH3))CHCHC(CH3)CHCH])(chd)* + OH*", "covered_by": "O*, 10 in the cell, or 5.9 a nm²", "abbreviations": {"cymene": "p-cymene, C10H14", "chd": "1,3-cyclohexadiene, C6H8"}, "face": "Ru(10-15)", "about": "Part of a network of reactions for the thermal atomic layer deposition of Ru on itself. The slab was cut from the crystal at rev-vdW-DF2's lattice (a = 2.711, c = 4.276 Å), and is 7.2 Å thick, with its lowest 50% of atoms held. It has narrow (0001) terraces, between steps of both close-packed sorts. In rev-vdW-DF2's tests of this slab with Cl, CO and an adatom, a finer k-mesh than the energies' moved an energy of adsorption by up to 0.01 eV (0.6%), a wider cell (where the site was the same) by 0.01 eV (0.6%), and more held layers by 0.13 eV (7.0%), where the percentages are of those energies' mean size.", "method": "Plane-wave PAW DFT in our DFT code. rev-vdW-DF2 made the structures and vibrations, from starts that learned potentials proposed, and r²SCAN+rVV10, optB88-vdW and RPBE are single points on those structures. optB88-vdW is close kin to rev-vdW-DF2, so their agreement shows little. RPBE has no dispersion, so it binds large fragments too weakly, to the slab and to each other. A star marks what is adsorbed. Energies are electronic, with no zero-point energy unless they say so. PET-MAD ran with D3 dispersion. The slab is Ru100, with its lowest 50 atoms held, in a cell of 1.69 nm² by 25 Å, with a dipole correction. Its k-mesh is 2×2 shifted for structures and 2×2 shifted for energies, which are extrapolated from a Gaussian smearing of 0.2 eV. Each energy had a search for lower electronic states. rev-vdW-DF2's also tested for a magnet, and the other methods have spin only where it found one. In a bond or a structure the slab's atoms are marked (s) and the layer's (l), and z is from the slab's highest atom under the layer alone. Atoms count as bonded within 1.22 times the sum of their covalent radii plus 0.1 Å, and hollows of different stacking aren't told apart. Wavenumbers are with the slab held still, so by the reduced mass the stretch of a bond to one of its atoms is too low, by up to about half where that atom is much the lighter. The layer is held still too, so the stretch of a heavy atom's bond to one of its light atoms can be several times too low. The layer's copies are spectators, and whatever the equation names is added to them. Every structure has that same count, which stay whole on the slab but are arranged anew, and its energy is taken against the layer alone, as its own search arranged it, which needn't be the lowest way. What is added can squeeze the spectators into the rest of a small cell, which can cost more than on a wide face at this coverage. Only a metal atom that is added, bare or in a complex, may bond to spectators, and not if one of its ligands is their like. Any other bond to one counts as another species, and so as another step. Whether such a layer would form, or last at a process's temperature, isn't tested here. Each reactant and product is at its lowest found, in a cell of its own with the whole layer. But Ru(cymene)(chd)* was sought by landing the free molecule, so a lower form may lie behind a barrier. A path may pass through such a form, and the values still count from the given one.", "the_layer_alone_in_rev-vdW-DF2": {"copies_by_their_bonds": {"O to 3 Ru": 8, "O to 2 Ru": 2}}, "search": "The learned potential PET-MAD began 18 scans and 40 guesses with the bonds half made, tried tops in 112 further arrangements of the spectators, and refined the lowest. A further search put DFT's top on the clean face among the spectators. Another search began from a low pose of Ru(cymene)(chd)* that DFT had relaxed. DFT tried only the lowest few paths, and a lower one may exist. Moves between sites, of the spectators too, are taken to be faster than the step.", "known_errors": ["Against 15 barriers of small molecules on Ru, Rh, Ir and NiAl, derived from measurements (three are those of functionals that match molecular beams, one of them RPBE), the mean absolute error was 0.41 eV (46% of the mean size) in rev-vdW-DF2, 0.50 (55%) in r²SCAN+rVV10, 0.35 (39%) in optB88-vdW and 0.16 (18%) in RPBE. On average rev-vdW-DF2 put the 7 from the gas 0.56 eV (77%) too low, the 5 splittings on the surface 0.29 eV (31%) too low and the 3 recombinations 0.28 eV (22%) too high. In rev-vdW-DF2, 29 differences between them of over 0.2 eV (0.87 on average) were 58% off, and 86% had the right sign. So rev-vdW-DF2 missed our pass mark (0.2 eV and 25%, with differences under 50% off and 85% right in sign). RPBE met it. Trends between faces are barely tested. No measured case had a halogen, a precursor or a large ligand, or was on Mo or a silicide.", "In all 26 whole reactions that were checked against tabulated enthalpies (of metal halides, carbonyls and RuO₄), all four methods put the way from the gaseous precursor to the film too far uphill, by a mean 1.6 to 1.9 eV a molecule (47% to 57% of the mean size). Their spread doesn't show this error, and how it's shared among the steps is unknown.", "That check is of clean faces. Among spectators only two values were checked, water's binding among O on Ru and CO's barrier to burning among O on Rh (with 0.44 of a layer, against the measured 0.5), and the mean absolute error was 0.18 eV (20% of the mean size) in rev-vdW-DF2, 0.33 (37%) in r²SCAN+rVV10, 0.18 (21%) in optB88-vdW and 0.27 (30%) in RPBE. These are too few for a pass.", "A lower arrangement may exist. A fragment that is no step's reactant has seldom had such a start.", "Of 161 random states and tops on covered faces, a search twice as long from another seed found one lower by over 0.1 eV for 29 (18%), by 1.12 eV at most, and only a higher one for 25. It found one for 1 of the 2 that had none.", "In 14 random cases with no spin in the narrower cells, VASP's r²SCAN+rVV10 gave the saddles' heights over their two ends within 0.008 eV of this program's on average (1.0% of their mean size), and 0.04 eV at worst."], "outcome": "The top is a saddle that was converged on DFT's forces, with a negative curvature along its mode. DFT relaxations from its two sides gave the structures before and after it. Those could stop at 0.05 eV/Å, so either may be a shelf and no true minimum.", "top_above_the_reactants_eV": {"covered": {"rev-vdW-DF2": 1.73, "r²SCAN+rVV10": 1.67, "optB88-vdW": 1.72, "RPBE": 1.86, "range": "0.19 eV, 11% of their mean size (0.06 eV without RPBE)"}, "clean": {"r²SCAN+rVV10": 2.07, "optB88-vdW": 2.09, "RPBE": 2.3}}, "rise_of_the_top_from_the_clean_face_eV": {"r²SCAN+rVV10": 3.11, "optB88-vdW": 2.69, "RPBE": 3.32, "signs": "agree"}, "rates": {"about": "By transition-state theory, at kT/h over the highest in free energy of the top and the two sides, with no tunnelling, diffusion or count of equivalent paths. Where two fragments meet, a constant is per site, and is to be multiplied by both coverages. The adsorbate's atoms vibrate harmonically on a rigid slab, with imaginary modes and those under 50 cm⁻¹ raised to that, which understates the entropy of what is loosely bound. They leave out the layer's own vibrations and the entropy of its arrangements. The products apart have no energy here, so no rise to them is counted.", "°C": [200, 300, 400], "forward": {"rev-vdW-DF2_zero_point_change_to_the_top_eV": -0.12, "rev-vdW-DF2_prefactor_over_the_top_at_300_°C_per_s": "2.1e+12", "log10_rate_constant_per_s": {"rev-vdW-DF2": [-4.8, -1.8, 0.3], "r²SCAN+rVV10": [-4.2, -1.3, 0.8], "optB88-vdW": [-4.8, -1.8, 0.4], "RPBE": [-6.2, -2.9, -0.6], "range": [2.0, 1.6, 1.4], "range_without_RPBE": [0.6, 0.5, 0.5]}}}, "in_rev-vdW-DF2": {"apart": {"Ru(cymene)(chd)*": "Ru to 5 Ru; C to 1 Ru (×8); C to 2 Ru", "O*": "O to 3 Ru"}, "along_the_path": {"before": {"eV_against_the_top_on_the_structures_mesh": -0.9, "parting_C14–H17_Å": 1.12, "forming_H17–O40_Å": 2.35, "bonded": "Ru to 5 Ru; C to 1 Ru (×7); O to 3 Ru"}, "top": {"eV_against_the_top_on_the_structures_mesh": 0.0, "parting_C14–H17_Å": 1.46, "forming_H17–O40_Å": 1.29, "bonded": "Ru to 5 Ru; C to 1 Ru (×8); O to 3 Ru"}, "after": {"eV_against_the_top_on_the_structures_mesh": -0.71, "parting_C14–H17_Å": 2.65, "forming_H17–O40_Å": 1.02, "bonded": "Ru to 5 Ru; C to 1 Ru (×8); O to 2 Ru"}}, "at_the_top": {"bonds_to_the_slab_Å": {"Ru1–Ru(s)": [2.54, 2.61, 2.62, 2.62, 2.78], "C6–Ru(s)": [2.32], "C7–Ru(s)": [2.39], "C9–Ru(s)": [2.29], "C11–Ru(s)": [2.23], "C14–Ru(s)": [2.31], "C26–Ru(s)": [2.37], "C28–Ru(s)": [2.17], "C30–Ru(s)": [2.21], "O40–Ru(s)": [2.07, 2.12, 2.15]}, "own_bonds_Å": {"C2–C6": 1.51, "C6–C7": 1.41, "C7–C9": 1.45, "C9–C11": 1.43, "C11–C12": 1.51, "C12–C14": 1.54, "C12–C18": 1.54, "Ru1–C22": 2.3, "C11–C22": 1.44, "Ru1–C24": 2.28, "C6–C24": 1.44, "C22–C24": 1.42, "C26–C28": 1.48, "C28–C30": 1.43, "C30–C32": 1.51, "C32–C35": 1.53, "Ru1–C38": 2.16, "C26–C38": 1.48, "C35–C38": 1.52}, "bader_charge_e": -0.93, "bader_charges_e": {"Ru1": 0.24, "C2": 0.02, "C6": -0.07, "C7": -0.1, "C9": -0.12, "C11": -0.08, "C12": 0.09, "C14": -0.3, "C18": 0.02, "C22": -0.1, "C24": -0.08, "C26": -0.16, "C28": -0.17, "C30": -0.13, "C32": 0.05, "C35": 0.04, "C38": -0.12, "O40": -0.94}, "work_function_eV": {"the_layer_alone": 5.87, "with_it": 4.39}, "wavenumbers_cm-1": "1494i 74 89 98 100 117 137 149 167 179 185 196 201 219 226 230 240 261 264 271 276 303 309 332 340 346 353 397 434 445 453 500 503 514 536 563 572 589 626 652 668 700 769 789 797 805 847 859 862 865 870 888 892 913 920 923 939 953 986 989 1005 1009 1021 1031 1037 1048 1072 1077 1106 1135 1154 1168 1183 1184 1188 1225 1245 1272 1279 1301 1307 1327 1328 1341 1342 1356 1356 1361 1368 1379 1404 1413 1426 1426 1435 1440 1443 1459 1491 2616 2880 2889 2892 2915 2928 2936 2969 2973 2983 2998 3001 3004 3014 3016 3023 3027 3034 3046 3086 3112", "to_the_nearest_spectators_Å": ["H8–O(l) 2.11", "H37–O(l) 2.43", "H27–O(l) 2.46"]}}, "notes": ["Some of the clean face's values are from a cell of another width."], "doubts": ["Some of these results are doubtful; see the notes after them."], "notes_on_the_results": {"doubts": ["Ru(cymene)(chd)* has a ring that lies on the surface, and holds its Ru by only one carbon, so it's well on the way to splitting.", "In rev-vdW-DF2 1 of 9 starts of Ru(cymene)(chd)* didn't stay as they were. The lowest of those became Ru(chd)* + cymene*, 0.35 eV above the given state, which may be short-lived.", "On PET-MAD 12 of 56 starts of Ru(cymene)(chd)* broke up, so it may split where it reaches the slab, as most of those starts put it in a ready hole in the layer. Its state is only the lowest that stayed whole.", "Ru(cymene)(chd)* on the clean face has a ring that lies on the slab, and holds its Ru by only one carbon, so it's well on the way to splitting."]}, "run_times": ["a search for a fragment's layers with the learned potential PET-MAD (140 atoms): 4,876 s on 16 vCPUs (AMD EPYC).", "anneals by molecular dynamics, and relaxations with a learned potential, and not DFT (110 atoms): 48 s on one shared H100.", "relaxations with a learned potential, and not DFT (110 atoms): 1 s on one shared H100.", "rev-vdW-DF2 relaxation of a slab in our DFT code, 5 runs (110 atoms): 116 to 197 s each on 16 vCPUs (AMD EPYC).", "rev-vdW-DF2 single point on a slab in our DFT code, with a search for lower electronic states, 4 runs (110 to 150 atoms): 81 to 1,042 s each on 16 vCPUs (AMD EPYC).", "a search for a fragment's poses with the learned potential PET-MAD (139 atoms): 2,611 s on 16 vCPUs (AMD EPYC).", "a search for a step's saddles with the learned potential PET-MAD, 4 runs (140 to 150 atoms): 1,158 to 3,290 s each on 16 vCPUs (AMD EPYC, Intel Xeon).", "a search for a fragment's poses among spectators with the learned potential PET-MAD (149 atoms): 2,792 s on 16 vCPUs (AMD EPYC).", "rev-vdW-DF2 search for a saddle and its ends in our DFT code, with the learned potential PET-MAD choosing the steps, 2 runs (150 atoms): 1,972 to 2,764 s each on 16 vCPUs (AMD EPYC).", "r²SCAN+rVV10 single point on a slab in our DFT code, with a search for lower electronic states, 2 runs (110 to 150 atoms): 335 to 482 s each on 16 vCPUs (AMD EPYC).", "optB88-vdW single point on a slab in our DFT code, with a search for lower electronic states, 2 runs (110 to 150 atoms): 96 to 151 s each on 16 vCPUs (AMD EPYC).", "RPBE single point on a slab in our DFT code, with a search for lower electronic states, 2 runs (110 to 150 atoms): 61 to 82 s each on 16 vCPUs (AMD EPYC).", "rev-vdW-DF2 force constants of an adsorbate by finite differences in our DFT code, 7 runs (150 atoms): 1,636 to 2,334 s each on 16 vCPUs (AMD EPYC)."]}